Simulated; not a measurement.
{"formula": "MgAu8In2", "space_group": "Immm", "property": "band gap", "method": {"name": "HSE06, without phonons or spin–orbit coupling", "program": "dft", "known_error": "In our tests HSE06 closed several narrow gaps, of up to 0.3 eV, and an optical one of 0.75 eV. A zero can also be false where the real crystal has a lower symmetry."}, "values": {"band_gap_eV": 0.0, "band_gap_with_spin_orbit_eV": null}, "structure": {"cell": {"a": 3.983, "b": 8.535, "c": 12.232}, "sites": [["Mg", "2a", 0, 0, 0], ["Au", "4h", 0, 0.2619, 0.5], ["Au", "4j", 0.5, 0, 0.172], ["Au", "8l", 0, 0.2533, 0.1634], ["In", "4i", 0, 0, 0.3576]], "relaxed_in": "r²SCAN", "starting_structure": "a calculated one from the Alexandria database"}, "ground_state": {"method": "r²SCAN", "program": "dft", "energy_above_hull_meV_per_atom": 13, "band_gap_eV": 0.0, "band_gap_with_spin_orbit_eV": 0.0, "magnetic_order": "none"}, "notes_on_the_results": {"notes": ["HSE06 with spin–orbit coupling wasn't run, since so plain a metal would have no gap with it either."]}, "run_times": {"this_property": ["HSE06 single point with band energies (11 atoms, 135 k-points, bands at 10 k-points): 53 s on 16 vCPUs (AMD EPYC)."]}}